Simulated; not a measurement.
{"formula": "NaGdOSe", "space_group": "I-4m2", "property": "refractive index and optical absorption", "method": {"name": "r²SCAN by independent particles, moved to HSE06's gap, without excitons, local fields, phonons or spin–orbit coupling", "program": "dft", "known_error": "We have no test on magnets, and in our tests on 54 other crystals with direct gaps over 1.2 eV, it missed the refractive index measured below the gap by 3% on average."}, "notes": ["In a magnet one shift for all transitions is crude, and those within an ion's own shell, which colour many such crystals, are missing. r²SCAN misplaces the f levels of Gd, so the transitions from or to them are unreliable.", "The onsets share the error of HSE06's gap. In our tests on 150 semiconductors to which it gave 1 to 4 eV, HSE06 missed the measured gap by 0.3 eV on average, and was up to about 1 eV too narrow in ionic ones.", "The remaining notes are on the crystal's structure and ground state.", "The gap in r²SCAN is typically 20 to 30% too narrow, by our tests.", "r²SCAN can choose the wrong magnetic order, or give one to a crystal that really has none."], "structure": {"cell": {"a": 4.03, "c": 20.988}, "sites": [["Na", "4e", 0, 0, 0.2016], ["Gd", "4f", 0, 0.5, 0.052], ["O", "2a", 0, 0, 0], ["O", "2b", 0, 0, 0.5], ["Se", "4e", 0, 0, 0.3425]], "relaxed_in": "r²SCAN", "starting_structure": "a calculated one from the Open Quantum Materials Database"}, "values": {"refractive_index_at_long_wavelengths": 2.14, "electronic_permittivity": 4.57, "refractive_index_at_589_nm": 2.24, "refractive_index_at_589_nm_by_polarisation": {"across c": 2.26, "along c": 2.22}, "birefringence_at_long_wavelengths": 0.015, "birefringence_at_589_nm": 0.038, "abbe_number": 13, "onset_of_direct_absorption_at_1_per_μm_eV": 2.92, "onset_above_band_gap_eV": 0.32, "onset_of_direct_absorption_at_10_per_μm_eV": 3.93, "direct_absorption_at_589_nm_per_μm": 0, "efficiency_of_an_ideal_solar_cell_0.5_μm_thick_by_direct_absorption_percent": 4.8}, "ground_state": {"method": "r²SCAN", "program": "dft", "energy_above_hull_meV_per_atom": 73, "magnetic_order": "antiferromagnetic"}, "notes_on_the_results": {"notes": ["Every transition is moved up by 0.53 eV, which makes the least direct gap 2.89 eV, as in HSE06. The band gap in HSE06 is 2.60 eV, and without phonons nothing is absorbed between the two.", "The transition across r²SCAN's least direct gap, at Γ, is allowed: its Kane energy 2|p|²/m is 1.80 eV, as a mean over polarisations (2.7 across c and 0.00 along c). That is summed over the 2 transitions within about 0.03 eV of the lowest.", "Some polarisation reaches 1 per μm at 2.90 eV, and at 3.38 eV all of them do, a spread of 0.47 eV. By axis, it is first reached at 2.90 eV across c and 3.38 eV along c.", "Up to 10 eV, the mean ε₂, smoothed by 0.1 eV, has peaks of 5.3 at 4.9 eV, 5.8 at 6.4 eV and 5.4 at 7.8 eV.", "Sunlight (AM1.5G) offers 5.0 mA/cm² above the band gap of 2.60 eV, of which a film 500 nm thick on a mirror, with no reflection at its front, absorbs 2.3 by direct transitions. With only the radiative loss of a perfect absorber with that gap, a film's efficiency would be 4.8%.", "The remaining notes are on the crystal's structure and ground state.", "The crystal's relaxation began in space group C2 with 8 atoms in the primitive cell, and ended within 0.03 Å of the higher symmetry of space group I-4m2."]}, "run_times": {"this_property": ["HSE06 single point with band energies (8 atoms, 48 k-points, bands at 5 k-points, spin-polarised): 46 s on 16 vCPUs (Intel Xeon).", "r²SCAN single point with independent-particle optics (8 atoms, 243 k-points, 106 bands, k·p interpolation between the k-points, spin-polarised): 87 s on 16 vCPUs (Intel Xeon).", "r²SCAN single point with independent-particle optics (8 atoms, 243 k-points, 1 k-point for the optics, 38 empty bands, spin-polarised): 39 s on 16 vCPUs (AMD EPYC).", "Together these used 46 vCPU-minutes."]}}